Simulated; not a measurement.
{"formula": "NaYP2S6", "space_group": "P-1", "property": "band gap", "method": {"name": "HSE06, without phonons or spin–orbit coupling, but for the values that name the coupling", "program": "dft", "known_error": "In our tests on 150 semiconductors to which it gave 1 to 4 eV, HSE06 missed the measured gap by 0.3 eV on average, and was up to about 1 eV too narrow in ionic ones."}, "notes": ["Coordinates of k are in the reciprocal axes of the conventional cell."], "values": {"band_gap_eV": 3.57, "gap_type": "indirect", "valence_top_at": "zone-boundary point k = (0.5, 0.5, 0)", "conduction_bottom_at": "zone-boundary point k = (0.5, 0, 0.5)", "least_direct_gap_eV": 3.61, "least_direct_gap_at": "zone-boundary point k = (0.5, 0.5, 0)", "band_gap_with_spin_orbit_eV": 3.57}, "structure": {"cell": {"a": 6.937, "b": 7.16, "c": 9.172, "alpha": 87.09, "beta": 87.99, "gamma": 87.8}, "sites": [["Na", "2i", 0.0307, 0.1019, 0.2228], ["Y", "2i", 0.4781, 0.619, 0.248], ["P", "2i", 0.148, 0.5391, 0.5282], ["P", "2i", 0.4343, 0.8925, 0.9355], ["S", "2i", 0.1479, 0.5343, 0.7488], ["S", "2i", 0.1963, 0.7891, 0.4275], ["S", "2i", 0.2065, 0.8003, 0.0595], ["S", "2i", 0.3325, 0.3367, 0.4508], ["S", "2i", 0.3573, 0.317, 0.0617], ["S", "2i", 0.372, 0.0188, 0.7414]], "relaxed_in": "r²SCAN", "starting_structure": "a calculated one from the Open Quantum Materials Database"}, "ground_state": {"method": "r²SCAN", "program": "dft", "energy_above_hull_meV_per_atom": 0, "band_gap_eV": 2.92, "magnetic_order": "none"}, "notes_on_the_results": {"notes": ["Spin–orbit coupling doesn't change the gap in r²SCAN on this structure, and so is taken not to change HSE06's."]}, "run_times": {"this_property": ["HSE06 single point with band energies (20 atoms, 24 k-points, bands at 5 k-points): 19 s on 32 vCPUs (AMD EPYC).", "r²SCAN+SOC single point with band energies (20 atoms, 24 k-points, with a search for the band edges over many further k-points): 16 s on 16 vCPUs (AMD EPYC).", "Together these used 14 vCPU-minutes.", "Of these, the runs added for a study of the band edges with spin–orbit coupling (methods run: r²SCAN+SOC) used 4.3 vCPU-minutes.", "A calculation may also rest on runs that weren't added for it."]}}